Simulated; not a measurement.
{"formula": "Ba3InNb2O9", "space_group": "P-3m1", "property": "band gap", "method": {"name": "HSE06, without phonons or spin–orbit coupling", "program": "dft", "known_error": "In our tests HSE06 left no gap in two magnets that are measured to have one of about 1 eV or more."}, "notes": ["The calculation keeps the crystal's symmetry, so it could miss a gap that needs orbitals or charges to order, or atoms to pair.", "Spin–orbit coupling, which is left out, can open a gap in a partly filled 4d or 5d shell.", "An atomic sphere holds only a third to three quarters of a 4d or 5d ion's spin.", "The remaining notes are on the crystal's structure and ground state.", "Without a U, r²SCAN can turn an insulating oxide or halide with moments into a metal.", "r²SCAN can give a metal moments that are too large, or that the real one lacks, and can choose the wrong order."], "caution": "The crystal's structure or ground state is in some doubt; see the notes after the results.", "values": {"band_gap_eV": 0.0, "sizes_of_the_largest_moments_within_atomic_spheres_μB": {"Nb": 0.23}}, "structure": {"cell": {"a": 5.853, "c": 7.169}, "sites": [["Ba", "1a", 0, 0, 0], ["Ba", "2d", "1/3", "2/3", 0.3374], ["In", "1b", 0, 0, 0.5], ["Nb", "2d", "1/3", "2/3", 0.8354], ["O", "3e", 0.5, 0, 0], ["O", "6i", 0.1725, 0.8275, 0.6761]], "relaxed_in": "r²SCAN", "starting_structure": "a calculated one from the Alexandria database"}, "ground_state": {"method": "r²SCAN", "program": "dft", "energy_above_hull_meV_per_atom": 50, "band_gap_eV": 0.0, "magnetic_order": "antiferromagnetic", "kind_of_order_is_decided_in_this_method": false}, "notes_on_the_results": {"notes": ["The remaining notes are on the crystal's structure and ground state.", "The magnetic order is undecided, since the lowest states are too close to rank with confidence.", "The Nb ions lie on a symmetry axis and, by a rough count from the net moment, may have their d level partly filled, and no run started from a Jahn–Teller distortion that alternates from ion to ion. So r²SCAN could have missed a gap that needs such a distortion, or an order of the orbitals or charges.", "The ground state's Fermi level lies about 0.3 eV above a gap of about 3.2 eV, with 2 electrons between them for every 30 atoms."]}, "run_times": {"this_property": ["HSE06 single point with band energies, 2 runs (30 atoms, 50 k-points, bands at 4 k-points, spin-polarised): 99 s to 1.7 min each on 32 vCPUs (AMD EPYC).", "PBEsol+U single point, 2 runs (30 atoms, 9 k-points, spin-polarised): 10 to 12 s each on 4 vCPUs (AMD EPYC).", "PBEsol+U search for the lowest filling of the orbitals (30 atoms, 9 k-points, spin-polarised, light settings): 62 s on 4 vCPUs (AMD EPYC).", "Together these used 1.9 vCPU-hours."]}}